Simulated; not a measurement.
{"formula": "KCaPuBr6", "space_group": "P-31c", "property": "refractive index and optical absorption", "method": {"name": "r²SCAN+rVV10 by independent particles, moved to HSE06's gap, without excitons, local fields, phonons or spin–orbit coupling", "program": "dft", "known_error": "We have no test on magnets, and in our tests on 54 other crystals with direct gaps over 1.2 eV, it missed the refractive index measured below the gap by 3% on average."}, "notes": ["Spin–orbit coupling, which is left out, splits a partly filled f shell, and may change the gap and this spectrum markedly.", "The onsets share the error of HSE06's gap. We have no test on such magnets, and in our tests on four magnetic dioxides of actinides HSE06 missed the measured gap by 0.3 eV on average.", "The remaining notes are on the crystal's structure and ground state.", "A partly filled 5f shell has several states in r²SCAN, and a calculation can end in one that is up to 0.1 eV per atom above the lowest, with another gap and another ranking of the magnetic orders.", "r²SCAN puts the filled 5f levels of plutonium too high and the empty ones too low, so the real gap may be much wider than r²SCAN's, as it was by 1.5 to 2 eV in our tests of three dioxides.", "With spin–orbit coupling a gap in r²SCAN+rVV10 is usually too narrow, so it needn't be nearer the real one than the gap without.", "r²SCAN+rVV10 can choose the wrong magnetic order, or give one to a crystal that really has none."], "caution": "Some of these results are doubtful; see the notes after them.", "values": {"refractive_index_at_long_wavelengths": 1.67, "electronic_permittivity": 2.8, "refractive_index_at_589_nm": 1.7, "refractive_index_at_589_nm_by_polarisation": {"across c": 1.7, "along c": 1.68}, "birefringence_at_long_wavelengths": 0.021, "birefringence_at_589_nm": 0.023, "abbe_number": 45, "onset_of_direct_absorption_at_1_per_μm_eV": 5.45, "onset_above_band_gap_eV": 1.85, "onset_of_direct_absorption_at_10_per_μm_eV": 6.15, "direct_absorption_at_589_nm_per_μm": 0, "efficiency_of_an_ideal_solar_cell_0.5_μm_thick_by_direct_absorption_percent": 0.0}, "structure": {"cell": {"a": 7.458, "c": 13.531}, "sites": [["K", "2b", 0, 0, 0], ["Ca", "2c", "1/3", "2/3", 0.25], ["Pu", "2d", "2/3", "1/3", 0.25], ["Br", "12i", 0.0005, 0.3653, 0.6298]], "relaxed_in": "r²SCAN+rVV10", "starting_structure": "a calculated one from the Alexandria database"}, "ground_state": {"method": "r²SCAN+rVV10", "program": "dft", "energy_above_hull_meV_per_atom": 31, "magnetic_order": "antiferromagnetic"}, "notes_on_the_results": {"notes": ["Every transition is moved up by 2.51 eV, which makes the least direct gap 3.62 eV, as in HSE06. The band gap in HSE06 is 3.60 eV, and without phonons nothing is absorbed between the two.", "The transition across r²SCAN+rVV10's least direct gap is forbidden or nearly so: its Kane energy 2|p|²/m is under 0.01 eV. No transition at that point up to 3.0 eV higher has a mean Kane energy of 1 eV.", "Direct absorption that is under 1 per μm, but can still matter in a thick piece, begins at the least direct gap of 3.62 eV.", "Some polarisation reaches 1 per μm at 3.90 eV, but from 3.91 to 5.44 eV none does, and only at 5.49 eV do they all. By axis, it is first reached at 5.45 eV across c and 5.46 eV along c. In between, the strongest absorption falls back to 0.00 per μm, at 4.70 eV.", "Up to 11 eV, the mean ε₂, smoothed by 0.1 eV, has peaks of 1.1 at 6.3 eV, 0.95 at 6.9 eV, 0.86 at 7.6 eV and 3.7 at 9.2 eV.", "The shift exceeds the gap that it corrects, so the strength of the absorption near the edge is uncertain. Where that absorption is strong, the index is uncertain too, even at long wavelengths. In a magnet one shift for all transitions is crude, and those within an ion's own shell, which colour many such crystals, are missing. Its magnetic order, with its orbitals, has less symmetry than the given structure, and so adds to any difference between polarisations. Domains, or warmth, would average that part out. With Pu, spin–orbit coupling could lower the edge by anything from almost nothing to about 1.2 eV, and no value from this spectrum is corrected for that. If p, d or f levels of Pu form a band edge, spin–orbit coupling mixes them, which can brighten a weak or forbidden transition, though not one that parity forbids, and can shrink the spread between polarisations. r²SCAN+rVV10 misplaces the f levels of Pu, so the transitions from or to them are unreliable.", "The order of its spins splits polarisations that the given structure makes alike, so the spread of the onsets is unsure, and the birefringence may owe something to that order.", "A weaker band lies below the main absorption, and the onset at 1 per μm may be either's.", "The remaining notes are on the crystal's structure and ground state.", "The ground state's moments on plutonium are the spins alone, without the orbital moments that spin–orbit coupling brings. The real moments on plutonium, and their order, may be quite different, or they may vanish.", "A distortion to a lower symmetry strains the crystal by up to 0.3% and shifts atoms by up to 0.02 Å, which is averaged out in the structure that is given.", "The ground state's band edges weren't searched for again with spin–orbit coupling, so its gap with that may be too wide."]}, "run_times": {"this_property": ["HSE06 single point with band energies, 2 runs (36 atoms, 6 k-points, bands at 6 k-points, spin-polarised): 2.1 to 2.2 h each on 32 vCPUs (Intel Xeon).", "PBEsol+U single point, 2 runs (36 atoms, 2 k-points, spin-polarised): 28 s to 3.0 min each on 4 vCPUs (Intel Xeon).", "PBEsol+U search for the lowest filling of the orbitals (36 atoms, 2 k-points, spin-polarised, light settings): 3.6 min on 4 vCPUs (Intel Xeon).", "r²SCAN+rVV10 single point with independent-particle optics, with its SCF unconverged, 2 runs (36 atoms, 45 k-points, spin-polarised): 12 min (1 k-point for the optics, 128 empty bands) and 20 min (288 empty bands) on 16 vCPUs (Intel Xeon).", "r²SCAN+rVV10 single point with independent-particle optics, 2 runs (36 atoms, 45 k-points, spin-polarised): 30 min (1 k-point for the optics, 128 empty bands) and 94 min (288 empty bands, k·p interpolation between the k-points) on 32 vCPUs (Intel Xeon).", "Together these used 214 vCPU-hours."]}}